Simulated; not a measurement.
{"formula": "C3H5NO2SZn", "space_group": "P2_12_12_1", "property": "Pockels effect", "method": {"name": "r²SCAN perturbation theory for χ⁽²⁾, the Raman tensors and the Born charges, and r²SCAN+rVV10 finite displacements for the vibrations at Γ, in a clamped cell at 0 K and at low optical frequency", "program": "The DFT code, with our own scripts for combining those by Veithen, Gonze and Ghosez's formula", "known_error": "In our tests on ten bulk crystals with gaps over 1.5 eV in r²SCAN, a main entry was typically 16% from the measured one and 0.6 to 1.3 times it, but three or four times off against films of AlN and GaN, and other entries were rougher."}, "notes": ["r is in Voigt's notation, with x, y and z along a, b and c. Symmetry gives the entries that aren't listed, and all change sign in the inverted crystal.", "Each largest value is over all polarisations of the light and directions of the field. The field's sense, which isn't given, is the one that makes r positive, and its parts' signs follow that.", "A field E changes the refractive index n by −n³rE/2.", "The groups that contain hydrogen are held in one orientation here. In a real crystal such groups often turn or are disordered, which can average their share of the effect away.", "r²SCAN can make the gap of an oxide of Zn far too narrow and the electrons' response too large, as in our tests it made ZnO's d₃₃ three times what Zu et al. (arXiv:2304.14532) measured.", "The remaining notes are on the crystal's structure and ground state.", "The gap in r²SCAN+rVV10 is typically 20 to 30% too narrow, by our tests."], "structure": {"cell": {"a": 5.931, "b": 8.739, "c": 9.35}, "sites": [["N", "4a", 0.1788, 0.2069, 0.24], ["H", "4a", 0.0204, 0.2256, 0.2774], ["H", "4a", 0.1342, 0.3672, 0.7242], ["H", "4a", 0.1936, 0.1933, 0.6341], ["H", "4a", 0.162, 0.8231, 0.9396], ["H", "4a", 0.1891, 0.0916, 0.2251], ["Zn", "4a", 0.2295, 0.3221, 0.0505], ["C", "4a", 0.0815, 0.2487, 0.7105], ["C", "4a", 0.1582, 0.7439, 0.8486], ["C", "4a", 0.2277, 0.5861, 0.9028], ["O", "4a", 0.0966, 0.5228, 0.9941], ["O", "4a", 0.094, 0.4706, 0.358], ["S", "4a", 0.1083, 0.1454, 0.88]], "relaxed_in": "r²SCAN+rVV10", "starting_structure": "a measured one from the Crystallography Open Database"}, "values": {"largest_r_pm_per_V": 0.29, "largest_n3r_pm_per_V": 1.65, "largest_n3r_over_the_permittivity_along_the_field_pm_per_V": 0.34, "of_the_largest_r": {"light_polarised": "at θ = 45° from z and φ = 90° from x", "field": "along a", "electrons_part_pm_per_V": 0.19, "ions_part_pm_per_V": 0.1, "clamped_permittivity_along_the_field": 6.02, "vibrations_that_give_most": [{"frequency_cm-1": 77, "part_pm_per_V": 0.77, "kinetic_energy": "56% on O, 16% on C and 10% on H"}, {"frequency_cm-1": 112, "part_pm_per_V": -0.22, "kinetic_energy": "47% on O, 15% on S, 15% on C and 12% on Zn"}]}, "of_the_largest_n3r_over_the_permittivity": {"light_polarised": "at θ = 44° from z and φ = 0° from x", "field": "along b", "refractive_index": 1.797, "r_pm_per_V": 0.27, "electrons_part_pm_per_V": -0.19, "ions_part_pm_per_V": 0.45, "clamped_permittivity_along_the_field": 4.53, "vibrations_that_give_most": [{"frequency_cm-1": 51, "part_pm_per_V": 0.31, "kinetic_energy": "40% on Zn, 29% on O and 14% on S"}, {"frequency_cm-1": 96, "part_pm_per_V": 0.23, "kinetic_energy": "27% on Zn, 22% on C, 20% on O, 13% on N and 12% on S"}]}, "r_pm_per_V": {"r41": -0.29, "r52": 0.27, "r63": 0.11}, "electrons_parts_pm_per_V": {"r41": -0.19, "r52": -0.19, "r63": -0.2}, "ions_parts_pm_per_V": {"r41": -0.1, "r52": 0.45, "r63": 0.31}, "refractive_indices_for_light_polarised": {"along a": 1.785, "along b": 1.765, "along c": 1.809}}, "ground_state": {"method": "r²SCAN+rVV10", "program": "dft", "energy_above_hull_meV_per_atom": 161, "magnetic_order": "none"}, "notes_on_the_results": {"notes": ["The electrons' response keeps r²SCAN's own gap, which is about 4.7 eV on its k-mesh, though a mesh can miss the band edges. The cell is clamped, as above its acoustic resonances, so the part that a piezoelectric strain adds is left out.", "An assumed error of 0.06 eV/Å² in the force constants could change the largest r by about 0.44 pm/V.", "The product n³r is largest for about the same light and field as r.", "An assumed error of 0.06 eV/Å² in the force constants could change the r in the largest n³r over the permittivity by about 0.21 pm/V."]}, "run_times": {"this_property": ["r²SCAN DFPT Raman tensors and χ⁽²⁾ with their ground state (52 atoms, 12 k-points, 36-point k-mesh for the density and further k-points of its own for the field's response): 2.6 min on 16 vCPUs (Intel Xeon).", "r²SCAN+rVV10 finite-difference Γ-point phonons with their ground state (52 atoms, 24 k-points): 8.6 min on 16 vCPUs (Intel Xeon).", "r²SCAN DFPT permittivity and Born charges with their ground state (52 atoms, 24 k-points, further k-points of its own for the field's response): 34 s on 16 vCPUs (Intel Xeon).", "Together these used 3.2 vCPU-hours."]}}